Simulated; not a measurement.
{"formula": "HgPdCl6", "space_group": "P-31c", "property": "band gap", "method": {"name": "HSE06, without phonons or spin–orbit coupling, but for the values that name the coupling", "program": "dft", "known_error": "We have no test on such crystals, and in our tests on nine compounds of Pd, Pt or Ir without moments, none an oxide, fluoride or chloride, HSE06 missed the measured gap by 0.3 eV on average, either way."}, "notes": ["HSE06's band edges were sought on its k-mesh, at points where the ground state's bands lie at or near their edges, and where its own levels pointed to a narrower gap. So a place that symmetry doesn't fix is usually taken from those bands, and is only rough.", "The change that spin–orbit coupling makes to the gap is from HSE06 made self-consistent with it.", "Coordinates of k are in the reciprocal axes of the conventional cell."], "caution": "The crystal's structure or ground state is in some doubt; see the notes after the results.", "values": {"band_gap_eV": 2.28, "gap_type": "direct", "valence_top_at": "near k = (0.54, −0.27, 0.42)", "conduction_bottom_at": "near k = (0.54, −0.27, 0.42)", "least_direct_gap_eV": 2.28, "band_gap_with_spin_orbit_eV": 2.24, "least_direct_gap_with_spin_orbit_eV": 2.24}, "structure": {"cell": {"a": 6.429, "c": 11.168}, "sites": [["Hg", "2a", 0, 0, 0.25], ["Pd", "2c", "1/3", "2/3", 0.25], ["Cl", "12i", 0.0392, 0.3744, 0.1275]], "relaxed_in": "r²SCAN+rVV10", "starting_structure": "a guess, made by putting other elements into another crystal's structure, and relaxing or resizing it with learned potentials"}, "ground_state": {"method": "r²SCAN+rVV10", "program": "dft", "energy_above_hull_meV_per_atom": 6, "band_gap_eV": 1.34, "band_gap_with_spin_orbit_eV": 1.31, "magnetic_order": "none"}, "notes_on_the_results": {"notes": ["The valence bands are as high at a point near k = (0.17, 0.17, 0.33), to within 0.01 eV.", "The conduction bands are as low at a point near k = (0.44, −0.22, 0.34), to within 0.01 eV.", "The remaining notes are on the crystal's structure and ground state.", "The crystal's relaxation began in space group C2/c with 16 atoms in the primitive cell, and ended within 0.03 Å of the higher symmetry of space group P-31c.", "The crystal lies 6 meV per atom above another structure of this formula, one from our own calculations in space group P4_2/m."]}, "run_times": {"this_property": ["HSE06 single point with band energies (16 atoms, 48 k-points, bands at 9 k-points): 33 s on 32 vCPUs (Intel Xeon).", "HSE06 single point with band energies (16 atoms, 12 k-points, bands at 3 k-points): 16 s on 16 vCPUs (Intel Xeon).", "HSE06+SOC single point with band energies (16 atoms, 12 k-points, bands at 3 k-points): 1.9 min on 32 vCPUs (Intel Xeon).", "Together these used 82 vCPU-minutes."]}}